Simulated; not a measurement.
{"formula": "MgZn3W4O16", "space_group": "P2", "property": "band gap under pressure", "method": {"name": "r²SCAN, from cells of slightly less and more volume with the shape and atoms relaxed, at 0 K", "program": "dft", "known_error": "In our tests of r²SCAN on nine mostly stiff crystals without moments, the gap's dE/d ln V was on average 1.0 eV from the measured one and its dE/dP 7 meV per GPa, though a soft crystal's error per GPa can be many times that."}, "notes": ["The slopes leave out spin–orbit coupling, which can change them.", "The remaining notes are on the crystal's structure and ground state.", "In a wide-gap oxide of Ti, V, Nb, Ta, Mo or W, the gap in r²SCAN is typically 0 to 15% below the measured edge of absorption, by our tests."], "caution": "Some of these results are doubtful; see the notes after them.", "values": {"gap_slope_with_pressure_meV_per_GPa": 4.3, "gap_slope_with_log_volume_eV": -0.66, "least_direct_gap_slope_with_log_volume_eV": null, "hydrostatic_bulk_modulus_GPa": 156}, "structure": {"cell": {"a": 6.757, "b": 5.714, "c": 6.815, "beta": 92.84}, "sites": [["Mg", "1a", 0, 0.0008, 0], ["Zn", "1d", 0.5, 0.0108, 0.5], ["Zn", "2e", 0.2513, 0.6512, 0.7499], ["W", "1b", 0, 0.1482, 0.5], ["W", "1c", 0.5, 0.1477, 0], ["W", "2e", 0.2488, 0.5138, 0.2502], ["O", "2e", 0.0456, 0.7092, 0.1969], ["O", "2e", 0.0491, 0.2247, 0.2353], ["O", "2e", 0.2012, 0.4382, 0.5156], ["O", "2e", 0.2047, 0.9552, 0.5519], ["O", "2e", 0.2957, 0.9554, 0.9484], ["O", "2e", 0.2981, 0.4375, 0.985], ["O", "2e", 0.4517, 0.2255, 0.2651], ["O", "2e", 0.4536, 0.7066, 0.3018]], "relaxed_in": "r²SCAN", "starting_structure": "a guess, made by putting other elements into another crystal's structure, and relaxing or resizing it with learned potentials"}, "ground_state": {"method": "r²SCAN", "program": "dft", "energy_above_hull_meV_per_atom": 0, "band_gap_eV": 3.41, "band_gap_with_spin_orbit_eV": 3.4, "magnetic_order": "none"}, "notes_on_the_results": {"notes": ["With 2% less and more volume (steps of 0.02 in ln V), and the shape and atoms relaxed, the pressure changes by +3.31 and −2.92 GPa, which is a bulk modulus of 156 GPa. Each 1% of volume changes a by 0.21%, b by 0.43% and c by 0.35%, and the angles too.", "The r²SCAN gap changes by +14 meV when squeezed and by −12 meV when stretched, so dE/d ln V is −0.66 eV and dE/dP is 4.3 meV per GPa.", "The least direct gap is given no slope, since the cell folds the bands of a smaller one.", "A slope of under 1 eV in the volume is within the method's error, so even its sign is unsure."]}, "run_times": {"this_property": ["r²SCAN relaxation in a fixed cell, 7 runs (24 atoms, 144 k-points): from 25 s (3 steps) to 62 s (6 steps) on 16 vCPUs, summing to 5.1 min.", "r²SCAN single point with band energies, 3 runs (24 atoms, 36 k-points): from 14 s (bands at 45 k-points) to 21 s (bands at 81 k-points) on 16 vCPUs (AMD EPYC), summing to 51 s.", "Together these used 95 vCPU-minutes."]}}